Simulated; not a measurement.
{"formula": "TlCaMnBr6", "space_group": "P-3", "property": "refractive index and optical absorption", "method": {"name": "r²SCAN+U+rVV10 by independent particles, moved to HSE06's gap, without excitons, local fields, phonons or spin–orbit coupling", "program": "dft", "known_error": "We have no test on magnets, and in our tests on 54 other crystals with direct gaps over 1.2 eV, it missed the refractive index measured below the gap by 3% on average."}, "notes": ["In a magnet one shift for all transitions is crude, and those within an ion's own shell, which colour many such crystals, are missing. If p, d or f levels of Tl form a band edge, spin–orbit coupling mixes them, which can brighten a weak or forbidden transition, though not one that parity forbids.", "The onsets share the error of HSE06's gap. In our tests on 44 magnetic insulators of 3d metals, HSE06 missed the measured gap, mostly an edge of absorption, by 0.7 eV on average, and was usually too wide.", "Coordinates of k are in the reciprocal axes of the conventional cell.", "The remaining notes are on the crystal's structure and ground state.", "In our tests on five chlorides and bromides, the gap in r²SCAN with a U was up to 1.5 eV too narrow.", "r²SCAN+U+rVV10 can choose the wrong magnetic order, or give one to a crystal that really has none."], "caution": "Some of these results are doubtful; see the notes after them.", "structure": {"cell": {"a": 7.121, "c": 12.936}, "sites": [["Tl", "1a", 0, 0, 0], ["Tl", "1b", 0, 0, 0.5], ["Ca", "2d", "1/3", "2/3", 0.2311], ["Mn", "2d", "1/3", "2/3", 0.7461], ["Br", "6g", 0.009, 0.3777, 0.6432], ["Br", "6g", 0.0327, 0.6844, 0.8823]], "relaxed_in": "r²SCAN+U+rVV10 (U = 1.7 eV on Mn)", "starting_structure": "a calculated one from the Alexandria database"}, "values": {"refractive_index_at_long_wavelengths": 2.39, "electronic_permittivity": 5.69, "refractive_index_at_589_nm": 1.75, "refractive_index_at_589_nm_by_polarisation": {"across c": 1.89, "along c": 1.45}, "birefringence_at_long_wavelengths": 0.105, "birefringence_at_589_nm": 0.444, "abbe_number": null, "onset_of_direct_absorption_at_1_per_μm_eV": 1.09, "onset_above_band_gap_eV": 0.09, "onset_of_direct_absorption_at_10_per_μm_eV": 1.11, "direct_absorption_at_589_nm_per_μm": 6.5, "efficiency_of_an_ideal_solar_cell_0.5_μm_thick_by_direct_absorption_percent": 29.0}, "ground_state": {"method": "r²SCAN+U+rVV10", "program": "dft", "energy_above_hull_meV_per_atom": 63, "magnetic_order": "antiferromagnetic"}, "notes_on_the_results": {"notes": ["Every transition is moved up by 0.38 eV, which makes the least direct gap 1.09 eV, as in HSE06. The band gap in HSE06 is 1.00 eV, and without phonons nothing is absorbed between the two.", "The transition across r²SCAN+U+rVV10's least direct gap, at a point near k = (0.05, 0.16, 0.43), is weak: its Kane energy 2|p|²/m is 0.21 eV, as a mean over polarisations (0.09 across c and 0.45 along c). No transition at that point up to 3.0 eV higher has a mean Kane energy of 1 eV. But absorption is strong just above that gap, so the transition across the least direct gap doesn't describe the edge.", "Up to 8 eV, the mean ε₂, smoothed by 0.1 eV, has peaks of 6.6 at 1.2 eV, 1.4 at 2.6 eV, 1.1 at 4.5 eV and 4.4 at 6.9 eV.", "Light of 589 nm lies above the direct gap, so the index there is the real part of a complex one, which we haven't tested and which can change fast with the wavelength. The mean index rises by 0.2463 from 656 to 486 nm, for an Abbe number of 3.1, which doesn't count, since the crystal absorbs at or near those wavelengths.", "Sunlight (AM1.5G) offers 48.1 mA/cm² above the band gap of 1.00 eV, of which a film 500 nm thick on a mirror, with no reflection at its front, absorbs 44.3 by direct transitions. With only the radiative loss of a perfect absorber with that gap, a film's efficiency would be 29.0%.", "The remaining notes are on the crystal's structure and ground state.", "The crystal's relaxation began in space group P-31c with 18 atoms in the primitive cell, and didn't keep that symmetry.", "Against the structure on which the magnetic orders were first compared, the lowest one's relaxation shifts atoms by up to 0.24 Å."]}, "run_times": {"this_property": ["HSE06 single point with band energies (18 atoms, 18 k-points, bands at 4 k-points, spin-polarised): 2.2 min on 16 vCPUs (Intel Xeon).", "PBEsol+U single point (18 atoms, 9 k-points, spin-polarised): 13 s on 4 vCPUs (Intel Xeon).", "HSE06 single point (18 atoms, 18 k-points, spin-polarised): 62 s on 16 vCPUs (Intel Xeon).", "r²SCAN+U+rVV10 single point with independent-particle optics (18 atoms, 75 k-points, 199 bands, k·p interpolation between the k-points, spin-polarised): 94 s on 16 vCPUs (Intel Xeon).", "r²SCAN+U+rVV10 single point with independent-particle optics (18 atoms, 75 k-points, 1 k-point for the optics, 50 empty bands, spin-polarised): 84 s on 16 vCPUs (AMD EPYC).", "Together these used 1.7 vCPU-hours."]}}